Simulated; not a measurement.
{"formula": "Nb4GeC2N", "space_group": "P-6m2", "property": "orbital make-up of the electronic states", "method": {"name": "r²SCAN, with Löwdin's projections of the states", "program": "our DFT code", "known_error": "In our tests on 61 crystals, our DFT code and VASP agreed within 0.05 eV on a centre and 1 point on a share nine times in ten, but another choice of orbitals often changes a share by 10 to 60% of itself, and typically moves a centre by 0.1 eV, or by 0.3 for an early metal's d and 0.7 for a metal's p."}, "notes": ["Our DFT code projects the states on free atoms' orbitals, made orthogonal by Löwdin's method, and our own script averages over energy, so counts and shares are approximate.", "A shell's centre is the mean energy of the middle 80% of its filled states, over all its element's atoms, and its marks are the means around their 10% and 90% points. Its count includes its share of the bonds, so a formally empty shell has one too.", "What a shell has below the lowest energy that is counted, as in the 2s bands of N, O and F, is left out, so its count can be short.", "Energies are from the Fermi level, and states are counted down to −12 eV, or −17 for Ge 4s. A shell may have gaps between its marks, so its centre is a mean and needn't be a level. Weight in a distant band can pull a mark far out, and the centre too.", "Densities of states are of both spins, and are converged to about 5%, except beside narrow peaks and in dips. Those at the Fermi level are averaged over about 0.1 eV, so beside a steep edge they take in its tail.", "The rest of the states lies in shells that aren't named, such as most elements' outer s, or in no orbital, as between the atoms. Most metals' empty p shells aren't projected on, so their neighbours' counts and shares take in part of that weight."], "structure": {"cell": {"a": 3.173, "c": 11.752}, "sites": [["Nb", "2g", 0, 0, 0.3778], ["Nb", "2h", "1/3", "2/3", 0.1772], ["Ge", "1a", 0, 0, 0], ["C", "2i", "2/3", "1/3", 0.2749], ["N", "1d", "1/3", "2/3", 0.5]], "relaxed_in": "r²SCAN", "starting_structure": "a calculated one from the Open Quantum Materials Database"}, "values": {"filled_shells": {"Nb 4d": {"electrons_per_atom": 3.7, "centre_eV": -3.72, "lower_mark_eV": -6.4, "upper_mark_eV": -0.7}, "Ge 4s": {"electrons_per_atom": 1.4, "centre_eV": -9.11, "lower_mark_eV": -11.0, "upper_mark_eV": -4.9}, "Ge 4p": {"electrons_per_atom": 2.7, "centre_eV": -3.49, "lower_mark_eV": -7.0, "upper_mark_eV": -1.0}, "C 2p": {"electrons_per_atom": 3.2, "centre_eV": -5.02, "lower_mark_eV": -6.5, "upper_mark_eV": -3.3}, "N 2p": {"electrons_per_atom": 4.1, "centre_eV": -4.96, "lower_mark_eV": -6.7, "upper_mark_eV": -3.1}}, "states_at_the_fermi_level_per_eV_per_atom": 0.41, "mean_states_per_eV_per_atom_in_ranges_from_the_fermi_level": {"−1.5 to 0 eV": 0.28, "−0.3 to 0 eV": 0.34, "0 to 0.3 eV": 0.48, "0 to 1.5 eV": 0.53}, "shares_at_the_fermi_level_percent": {"Nb 4d": 74, "Ge 4p": 12, "C 2p": 6, "N 2p": 4, "Ge 4s": 1, "the rest": 3}, "states_at_the_fermi_level_per_eV_per_atom_of_its_element": {"Nb 4d": 0.6, "Ge 4s": 0.022, "Ge 4p": 0.39, "C 2p": 0.11, "N 2p": 0.13}}, "ground_state": {"method": "r²SCAN", "program": "our DFT code", "energy_above_hull_meV_per_atom": 65, "magnetic_order": "none"}, "notes_on_the_results": {"notes": ["Within 1.5 eV of the Fermi level the density of states, per eV and atom and averaged over about 0.1 eV, is highest (0.75) at the upper end of that range. Within 1.5 eV of the Fermi level it is lowest (0.11) at −1.30 eV."]}, "run_times": {"this_property": ["Our DFT code, r²SCAN single point with density of states (8 atoms, 507 k-points, 3,456-point k-mesh for the density of states): 51 s on 4 vCPUs (AMD EPYC)."]}}